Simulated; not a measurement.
{"formula": "Mg2GeO4", "space_group": "Fd-3m", "property": "vacancy", "of": {"defect": "Ge vacancy", "charge": 0}, "method": {"name": "r²SCAN supercell, relaxed in a fixed cell", "program": "dft", "known_error": "In 25 pure metals the vacancy's energy was 0.3 eV from the measured one on average and up to 1.1 eV off, and five vacancies other than O's in compounds with a gap were 0.2 to 1.1 eV too low; no alloy or metallic compound was checked, and of magnetic compounds only two oxides, whose O vacancies were 0.3 and 0.9 eV too high."}, "notes": ["Those differ slightly, which adds to the error of any difference between the runs, and can by itself fail a check.", "It is in a supercell of 84 atoms that repeats every 10.1 Å.", "In the compound the chemical potential of Ge is at most its element's, and wherever it is lower, the vacancy costs less by as much.", "Only the neutral defect was calculated, though in a crystal with a gap a charged one may cost less.", "The remaining notes are on the crystal's structure and ground state.", "The measured crystal that matches it was made under high pressure, and may be only metastable at normal pressure.", "The gap in r²SCAN is typically 20 to 30% too narrow, by our tests."], "structure": {"origin_choice": 2, "cell": {"a": 8.248}, "sites": [["Mg", "16c", 0, 0, 0], ["Ge", "8b", 0.375, 0.375, 0.375], ["O", "32e", 0.2502, 0.2502, 0.2502]], "relaxed_in": "r²SCAN", "starting_structure": "a measured one from the Crystallography Open Database"}, "values": {"formation_energy_with_its_atom_put_in_its_element_eV": 11.58, "the_same_with_no_atom_moved_eV": 13.73, "element_as": "Ge (space group Fd-3m)", "change_of_net_moment_muB": 2.0}, "ground_state": {"method": "r²SCAN", "program": "dft", "energy_above_hull_meV_per_atom": 0, "magnetic_order": "none"}, "notes_on_the_results": {"notes": ["Relaxing moves the nearest atoms: 4 O by between 1.23 Å inwards and 0.25 Å outwards. That counts only the distance from the site, and the whole move is up to 1.92 Å. The distances that shorten by 0.4 Å or more, to under 3.6 Å, are 1 O–O from 2.91 to 1.34 Å, 1 Mg–O from 3.57 to 2.96 Å, 2 Mg–O from 4.61 to 3.07 Å, 2 Mg–O from 4.61 to 3.42 Å, 2 O–O from 2.91 to 2.32 Å, 1 Ge–O from 5.35 to 3.47 Å and 4 more, which may include new bonds.", "The crystal's gap in r²SCAN is 4.12 eV, and the vacancy leaves 12.0 electrons in it, about 0.9 eV above the valence band (from 0.6 to 1.3 eV in this cell), and 1.0 empty states in it, about 2.7 eV above the valence band, and 1.0 empty states in it, about 3.1 eV above the valence band.", "A learned potential (PET-OMat) gave DFT its first guess. It also pushed the atoms around this vacancy to look for other minima, and the lowest that it reached in that way led DFT to a higher form. Two further starting structures for DFT had a new bond or two between the vacancy's anions. Those gave no clearly lower form. A single point with spin on the lowest form without it kept its moment, but lay higher, so that form was also relaxed with spin. That gave the lowest form. Each guess in which two O had paired was also relaxed with spin on them from its first step. That ended at about the lowest form's energy and moment. Such a search can miss a still lower form. Also relaxed: the same site from a pushed guess, 0.31 eV higher (its largest move is O's 2.36 Å, its shortest new contact is O–O at 1.40 Å and its highest filled level lies about 1.5 eV above the valence band); the same site from the undistorted crystal, 1.12 eV higher (its largest move is O's 0.34 Å); the same site from a starting structure with bonded anions, 1.29 eV higher (its largest move is O's 0.80 Å, its shortest new contact is O–O at 1.30 Å and its highest filled level lies about 1.9 eV above the valence band); the same site from a starting structure with bonded anions, 3.92 eV higher. Part of that comparison is only on the relaxation's coarser k-points."]}, "run_times": {"this_property": ["The learned potential PET-OMat, relaxations of a supercell with a vacancy (83 atoms, 1 defect position): 56 s on 16 vCPUs (Intel Xeon).", "r²SCAN relaxation in a fixed cell, 10 runs (83 atoms, 8 k-points): from 44 s (9 steps) to 3.3 min (spin-polarised, 7 steps) on 16 vCPUs, summing to 13 min.", "r²SCAN relaxation in a fixed cell (84 atoms, 8 k-points, 5 steps): 3.2 min on 4 vCPUs (Intel Xeon).", "r²SCAN single point, 10 runs (83 atoms): from 27 s (8 k-points) to 3.8 min (3×3×3 k-mesh, spin-polarised) on 16 vCPUs, summing to 10 min.", "r²SCAN single point, 6 runs: from 5 s (14 atoms, 48 k-points) to 37 min (83 atoms, 8 k-points, spin-polarised) on 4 vCPUs, summing to 61 min.", "r²SCAN single point, 2 runs (83 atoms, 8 k-points, spin-polarised): 5.0 to 24 min each on 16 vCPUs (AMD EPYC).", "r²SCAN single point (83 atoms, 8 k-points, spin-polarised): 22 min on 4 vCPUs (Intel Xeon).", "Together these used 20 vCPU-hours.", "Its runs, timed or not, include those on the perfect crystal, but not any shared ones behind its element's energy."]}}